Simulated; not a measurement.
{"formula": "Y6GaSn2", "space_group": "P-62m", "property": "magnetic ground state among collinear orders", "method": {"name": "r²SCAN", "program": "dft", "known_error": "On metals with no moment on V to Ni or in an f shell in our tests, it told rightly whether a magnet has a net moment or is an antiferromagnet in 4 of 7, gave moments to 7 of 18 that have no magnetic order, and made weak magnets' moments several times too large. Its competing phases and elements may have used any of our builds. Put on one zero, their energies agreed within 0.13 meV per atom in nine of ten, but about one magnetic run in fifty ended in another state."}, "notes": ["The moments are spins alone, and a site's is that within a sphere whose radius is about 0.4 of its atom's shortest bond.", "A label such as Y1 counts that element's sites, in the structure's order.", "The values with spin–orbit coupling rest on a further run, with no atom moved and the spins started along c. All the others leave it out.", "The polarisation is averaged over about 0.1 eV.", "r²SCAN can give a metal moments that are too large, or that the real one lacks, and can choose the wrong order."], "caution": "Some of these results are doubtful; see the notes after them.", "structure": {"cell": {"a": 8.252, "c": 4.329}, "sites": [["Y", "3f", 0.4068, 0, 0], ["Y", "3g", 0.7542, 0, 0.5], ["Ga", "1a", 0, 0, 0], ["Sn", "2d", "1/3", "2/3", 0.5]], "relaxed_in": "r²SCAN", "starting_structure": "a calculated one from the Alexandria database"}, "values": {"magnetic_order": "ferromagnetic", "kind_of_order_is_decided_in_this_method": true, "net_moment_μB_per_formula_unit": 5.06, "magnetisation_T": 0.23, "site_moments_μB": {"Y1": 0.42, "Y2": 0.32, "Ga": -0.1, "Sn": -0.06}, "spin_polarisation_at_fermi_level_percent": 90, "with_spin_orbit": {"sizes_of_spin_moments_μB": {"Y": {"from": 0.32, "to": 0.42}}, "net_spin_moment_μB_per_formula_unit": 5.08}, "without_it_on_the_same_k_points": {"sizes_of_spin_moments_μB": {"Y": {"from": 0.32, "to": 0.42}}, "net_spin_moment_μB_per_formula_unit": 5.08}, "list_of_orders": [{"order": "parallel spins", "energy_meV_per_magnetic_atom": 0}, {"order": "parallel spins (0.3 μB on only 5/6 of the Y)", "energy_meV_per_magnetic_atom": 36}, {"order": "spins opposed in none of the Y1–Y2 pairs at 3.59 Å, none of the Y1–Y1 pairs at 4.33 Å and 2/3 of the Y2–Y2 pairs at 5.50 Å (0.3 μB on only 2/3 of the Y)", "energy_meV_per_magnetic_atom": 38}]}, "ground_state": {"method": "r²SCAN", "program": "dft", "energy_above_hull_meV_per_atom": 0}, "notes_on_the_results": {"notes": ["By their coarse meshes of k-points, the list's energies can be several meV off.", "This is the lowest state found from 12 collinear starts. The list's distances and energies, per Y, are from rougher runs with fewer k-points, on the structure relaxed from parallel spins. With the two compared states relaxed and with the full k-points, the best other state (spins opposed in 2/3 of the Y1–Y2 pairs at 3.59 Å, 4/9 of Y1–Y1 at 4.33 Å and 2/3 of Y2–Y2 at 5.50 Å) lies 37 meV per Y higher. The list leaves out further states, from +49 up."]}}